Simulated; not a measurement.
{"formula": "CuHg2AlSe4", "space_group": "I-4", "property": "point defect", "of": {"defect": "Si on Al's site"}, "method": {"name": "HSE06 supercell at one k-point, with the atoms held where r²SCAN+rVV10 left them after a search in PBEsol, and corrected for its size", "program": "VASP 6.6.1, with our DFT code for the band gap and the permittivities, and pydefect 0.10.1 for the correction", "known_error": "Twenty donors' levels were 0.13 eV from measured ones on average, but the eight deeper than 0.1 eV were 0.3 off and the worst 1.2."}, "notes": ["Charges from +1 to −1 were calculated, in a supercell of 48 atoms whose images lie 10.9 Å apart. There, at one mean-value k-point, away from Γ, VASP relaxed eleven defect structures with PBEsol, and then, with r²SCAN+rVV10, the best at each charge that the defect held. A relaxation stops, often at its first step in the second functional, once it is predicted to gain under 4 meV more in the first or 8 meV in the second, and that gain is counted. One that runs out of steps may have up to 50 meV left. The size correction (after Kumagai and Oba) uses a static permittivity of 16.1 to 18.8 by axis, from our DFT code's perturbation theory with r²SCAN. That functional gives this crystal a direct gap of only 0.18 eV, so the permittivity is a rough one, from a coarse k-mesh that avoids the points of high symmetry.", "A shallow level's depth isn't the hybrid's own, since the model takes its mass and permittivity from the study in r²SCAN.", "The remaining notes are on the crystal's structure and ground state.", "r²SCAN+rVV10 puts Cu's and Ag's filled d levels too high, so such a compound's gap is typically 0.6 to 1.1 eV too narrow, and can close."], "caution": "Some of these results are doubtful; see the notes after them.", "structure": {"cell": {"a": 5.887, "c": 11.466}, "sites": [["Cu", "2a", 0, 0, 0], ["Hg", "2b", 0, 0, 0.5], ["Hg", "2c", 0, 0.5, 0.25], ["Al", "2d", 0, 0.5, 0.75], ["Se", "8g", 0.21, 0.2506, 0.8758]], "relaxed_in": "r²SCAN+rVV10", "starting_structure": "a calculated one from the Alexandria database"}, "values": {"host_band_gap_eV": 0.87, "stable_charges": [1, 0], "transition_levels": [{"charges": "+1/0", "above_valence_band_eV": 0.87, "below_conduction_band_eV": 0.0, "kind": "shallow donor"}]}, "ground_state": {"method": "r²SCAN+rVV10", "program": "our DFT code", "energy_above_hull_meV_per_atom": 7, "magnetic_order": "none"}, "notes_on_the_results": {"notes": ["VASP then ran HSE06 on two of the defect's structures and on the perfect cell, with the atoms held. Those are the states that were stable in r²SCAN or might become so, and the hybrid hasn't tested any other charge. The valence-band top is the perfect cell's highest level, moved by r²SCAN's step from its k-point to the true top, and the gap of 0.9 eV is HSE06's by our DFT code. These values leave out spin–orbit coupling, which narrows the ground state's gap by 0.05 eV.", "As the Fermi level rises through the gap, the defect's charge goes from +1 to 0. (+1/0) is shallow: no deeper state of its electron was found, and a hydrogen-like model with a calculated band mass of 0.075 free-electron masses binds it by under 0.01 eV. No negative state was found to be stable in the gap.", "Counting from the valence-band top, the study from r²SCAN+rVV10's energies, in the same gap, has (+1/0) shallow, under 0.01 eV from the conduction-band bottom by a hydrogen-like model.", "At a charge of +1, it has 4 Se at 2.31 Å, where Al had 4 Se at 2.40 Å.", "At a charge of −1 the extra electrons spread widely from each of the search's usual starting structures that settled in PBEsol, whose conduction band lies too low. So four distorted starting structures were relaxed again at a k-point where that band lies 0.45 eV higher. The lowest structure that kept those electrons localised was relaxed in r²SCAN+rVV10 at the usual k-point, and kept them there too.", "With so narrow a gap in r²SCAN the bands are far from parabolic, so the band mass is rough, and so is a shallow level's depth. Only the nearest neighbours are listed, so longer bonds may be left out."]}, "run_times": {"this_property": ["Our DFT code, r²SCAN single point, 2 runs (8 atoms): 8 s (4×4×4 k-mesh) and 17 s (200 k-points) on 4 vCPUs (AMD EPYC).", "Our DFT code, r²SCAN single point with band energies, 4 runs (8 atoms): from 13 s (128 k-points, bands at 3 k-points) to 29 s (128 k-points, bands at 97 k-points) on 4 vCPUs (AMD EPYC), summing to 69 s.", "Our DFT code, HSE06 single point with band energies, 2 runs (8 atoms, 75 k-points): 59 s (bands at 1 k-point) and 81 s (bands at 3 k-points) on 16 vCPUs (AMD EPYC).", "Our DFT code, HSE06 single point (8 atoms, 75 k-points): 58 s on 16 vCPUs (AMD EPYC).", "Our DFT code, r²SCAN DFPT permittivity and Born charges with their ground state (8 atoms, 4×4×4 k-mesh): 3.1 min on 16 vCPUs (AMD EPYC).", "Our DFT code, r²SCAN DFPT Γ-point phonons with their ground state (8 atoms, 4×4×4 k-mesh): 12 min on 16 vCPUs (AMD EPYC).", "pydefect, finite-size charge corrections, 12 runs: 2 s each on 4 vCPUs, summing to 24 s.", "Its runs, timed or not, include those on the perfect crystal, and the semilocal search for the defect's structures."]}}